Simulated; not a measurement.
{"formula": "Sc6Ru5Sn", "space_group": "Immm", "property": "optical response and colour of a metal", "method": {"name": "r²SCAN", "program": "dft", "known_error": "In our tests on 21 metals, its reflectance near 633 nm missed the measured one by 4 percentage points in the median, but by 19 to 28 in copper, TiN and AuAl₂, and in an earlier test by 38 in VN."}, "notes": ["The spectrum is that of independent particles, without local fields or spin–orbit coupling. The free electrons' damping isn't calculated, but taken as 0.1 eV. The transitions between bands are smeared by 0.1 eV, and their lifetimes, which would smooth peaks and dips, are left out.", "A reflectance is a flat surface's at normal incidence, and the colour is that of its mirror reflection in daylight. They and ε are means over polarisations. The film is free-standing and has that mean ε, and the sunlight is AM1.5G. The sphere is far smaller than the wavelength, and a value for a range is a mean over photon energy. The dip is the lowest clear local minimum from 390 to 750 nm, and its place is only rough.", "The lowest plasmon is taken as the first energy at which ε₁ rises through zero with an ε₂ under 2, or under 5 if that zero is sharp. The strongest peak of energy loss can lie far higher. Over 8 eV ε₁ often grazes zero, so the plasmon can be many eV wide, and another zero could have counted. Its energy hasn't been tested against measurement."], "structure": {"cell": {"a": 4.564, "b": 6.613, "c": 13.639}, "sites": [["Sc", "4g", 0, 0.2254, 0], ["Sc", "8l", 0, 0.2623, 0.3256], ["Ru", "2b", 0, 0.5, 0.5], ["Ru", "4i", 0, 0, 0.1682], ["Ru", "4j", 0.5, 0, 0.3391], ["Sn", "2c", 0.5, 0.5, 0]], "relaxed_in": "r²SCAN", "starting_structure": "a calculated one from the Alexandria database"}, "values": {"unscreened_plasma_energy_of_free_electrons_eV": 3.84, "least_unscreened_plasma_energy_over_polarisations_eV": 2.85, "polarisation_of_plasmon_and_onset": "along b", "lowest_plasmon_eV": 13.02, "interband_onset_eV": null, "reflectance_percent": {"450 nm": 41, "550 nm": 45, "633 nm": 48, "650 nm": 50}, "permittivity_at_633_nm": {"ε1": 0.11, "ε2": 15}, "dip_in_reflectance": {"wavelength_nm": 450, "reflectance_percent": 41}, "interband_ε2": {"0.5 eV": 88, "0.75 eV": 66, "1 eV": 32, "1.25 eV": 24, "1.5 eV": 20, "2 eV": 14, "3 eV": 15, "5 eV": 12}, "colour_CIELAB": {"L*": 73, "a*": 2, "b*": 5, "C*": 5}, "sunlight_absorbed_by_an_opaque_piece_percent": 43, "daylight_through_a_10_nm_film_percent": 32, "width_of_hyperbolic_range_eV": 0.0, "absorption_of_a_small_sphere_in_water_um2_per_um3": {"400 to 700 nm": 15, "700 to 1350 nm": 6.2}, "mean_interband_ε2_from_800_to_2500_nm": 43}, "ground_state": {"method": "r²SCAN", "program": "dft", "energy_above_hull_meV_per_atom": 0, "magnetic_order": "none"}, "notes_on_the_results": {"notes": ["The free electrons' plasma energy is 3.84 eV (3.2 along a, 5.1 along b and 2.8 along c). The plasmon is given for light polarised along b, where the crystal conducts best. That polarisation's ε₁ first rises through zero at 2.28 eV, but with an ε₂ of 12 that is too damped to count as a plasmon. The lowest zero that is sharp, or has little loss, is the plasmon at 13.02 eV.", "Up to 8 eV, the mean ε₂ of the transitions between bands has a local peak of 20 at 3.9 eV. For light polarised along b, the ε₂ of the transitions between bands is already over 1 at 0.3 eV, the lowest energy that is looked at, so no onset is given. A clear window, in which it stays under 1 just above the plasmon, is looked for only where the plasmon lies under 5 eV.", "At 633 nm, by axis, ε is 0.24 + 12i along a, −2.7 + 17i along b and 2.8 + 15i along c. Depending on the polarisation, it reflects 45% along a, 54% along b and 46% along c, a contrast of 9 points.", "The absorption of a small sphere of it in water has no strong, clear peak between 0.5 and 5 eV, but rises to 45 μm² per μm³ by 5 eV. The sphere's plasmon needs ε₁ near −3.5 and a small ε₂.", "From 1.82 eV to 2.28 eV, ε₁ is negative for one polarisation and positive for another, and that is the widest of several such stretches. But to count as hyperbolic it has to be larger in size than ε₂ in both, and no such range is 0.05 eV wide. Within that stretch it comes nearest at 2.00 eV, where ε is 1.1 + 12i along a, −2.7 + 16i along b and 3.1 + 15i along c."]}, "run_times": {"this_property": ["r²SCAN single point with independent-particle optics (12 atoms, 320 k-points, 160-point k-mesh for the optics, 198 bands, k·p interpolation between the k-points): 3.6 min on 4 vCPUs (AMD EPYC)."]}}